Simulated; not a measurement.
{"property": "XPS core-level shifts at a defect", "host": "wurtzite AlN", "formula": "AlN", "space_group": "P6_3mc", "defect": "Sc on a site of Al next to Zr on a site of Al", "symbol": "Sc_Al–Zr_Al(+1)", "charge": 1, "series": ["Core-level shifts of Sc in wurtzite AlN", "Core-level shifts of Zr in wurtzite AlN", "Core-level shifts of the host's atoms around a guest on a site of Al next to Zr on a site of Al in wurtzite AlN"], "method": "Every value is calculated by DFT, and not measured, in the plane-wave PAW program VASP 6.6.1. The cell has 160 sites, on a lattice from r²SCAN in our DFT code, with one mean-value k-point, a cutoff of 410 eV and the PAW files Al_GW, N, Sc_sv and Zr_sv. The start is the lowest state of this charge in an earlier search of many sites, shapes and spins, in r²SCAN and HSE06. Its relaxation is in the meta-GGA r²SCAN, as a closed shell. That state's bonds, charges and core levels are used to choose at most three atoms, within 5.5 Å of the defect. On that structure, r²SCAN, the screened hybrid HSE06 and the GGA PBEsol give each one's binding energy as the difference of two total energies (ΔSCF), without and with a whole core hole. Its electron leaves the cell, the valence electrons relax, and the atoms and the other core electrons are held. The hole has no spin, and there is no spin–orbit coupling. Such an energy holds a constant of the PAW file, so only its shift is given, from a reference in the same supercell. Our own code aligns each cell with the perfect one by its far atoms' core levels, and takes out the potential of a charged defect's images, as Kumagai and Oba's point charges (Phys. Rev. B 89, 195205) in the crystal's calculated static permittivity. Bader charges are from critic2, with the smooth valence density summed in the whole density's basins, so they can differ from all-electron ones. The warm-ups start from neutral atoms' density, which in a charged cell draws a harmless warning from VASP's mixer (BRMIX).", "definitions": "A positive shift is to a higher binding energy. It's that between two peaks of one sample, with one Fermi level, in the limit of few defects. A defect that moves the Fermi level also moves all the peaks together, which isn't counted. A charged defect's own potential is counted, with no screening by free carriers or by a nearby defect of the other sign. The initial-state part is from the Kohn–Sham core level in the ground state, and the screening part is the rest, which is negative where the electrons screen the hole better than at the reference. The final state is the one that an SCF with a closed shell reached, and there are no satellites, widths or intensities. Few atoms lie beside a dilute defect, so a shift doesn't show that its peak could be seen. A small v is a vacancy.", "lab_check": "This method missed its lab check, whose mark was a mean miss of 25%. On 36 shifts of a host's atom with one or two known bonds changed, r²SCAN's mean miss was 0.63 eV, or 56% of the measured shifts' mean size (59% in HSE06 and 52% in PBEsol). Of the 34 that were measured at 0.3 eV or more, it gave 33 the right sign and 1 almost no shift, but it gave the smaller shift of Si–H in silicon the wrong sign. All are lines of O, C, Si, Ge or As, so no metal's line was checked, and none was measured at a lone defect in a bulk crystal. They are of the same bond at a surface, at an interface or in a film, where its strain, screening and charge differ. Our shift was too large in 13 of the 14 where our defect was charged (mostly O–H), and too small in 15 of the 22 where it was neutral. On 6 shifts between two forms of a guest, mostly in heavily doped or implanted samples, r²SCAN's mean miss was 2.55 eV (89%), with every sign right. Most of that miss is from two shifts in SiO₂ between forms of opposite charge, which it made about 2.5 times too large.", "known_error": "In our tests in r²SCAN, a cell about twice as large moved 35 shifts at 16 charged defects by a mean 0.02 eV (1.5% of their mean size) and at most 0.08, and 12 shifts at 6 neutral ones by a mean 0.04 eV (6%) and at most 0.15, at a deep defect in silicon. A cutoff of 600 eV with harder PAW files for the light elements moved 20 shifts by a mean 0.01 eV (0.7%). Like atoms' core levels in the perfect cells differ by up to 0.04 eV, and mostly by under 0.01, so a shift of under 0.1 eV means little. Searching 61 defects again, with three times the random moves, found a lower state at 7 of their 183 stable charges (4%).", "lines": [{"line": "Sc 2p", "atom": "Sc1", "which": "the defect's own Sc", "neighbours_in_r²SCAN": "5 N at 2.02 to 2.80 Å", "Bader_charge_in_r²SCAN_e": 1.84, "against": "the line of Sc_Al(0) in the same crystal", "shift_eV": {"r²SCAN": 0.5, "HSE06": 0.51, "PBEsol": 0.48}, "agreement_between_methods": "The three methods agree on the sign. They span 0.03 eV, or 6% of their mean size.", "parts_in_r²SCAN_eV": {"initial_state": 0.53, "screening": -0.03}, "alignment_and_images_included_in_r²SCAN_eV": 0.48, "reference_sites_in_r²SCAN": [{"neighbours": "4 N at 2.04 to 2.08 Å", "Bader_charge_e": 1.85}]}, {"line": "Zr 3d", "atom": "Zr2", "which": "the defect's own Zr", "neighbours_in_r²SCAN": "4 N at 2.03 to 2.06 Å", "Bader_charge_in_r²SCAN_e": 2.25, "against": "the line of Zr_Al(+1) in the same crystal", "shift_eV": {"r²SCAN": -0.08, "HSE06": -0.08, "PBEsol": -0.08}, "agreement_between_methods": "The three methods agree that it's within 0.1 eV of zero. They span 0.00 eV.", "parts_in_r²SCAN_eV": {"initial_state": -0.06, "screening": -0.02}, "alignment_and_images_included_in_r²SCAN_eV": 0.0, "reference_sites_in_r²SCAN": [{"neighbours": "5 N at 2.04 to 2.91 Å", "Bader_charge_e": 2.26}]}, {"line": "N 1s", "atom": "N5", "which": "the N whose bonds the defect changes most, or one of several such, which is on or near a site of its own, 2.0 Å from the nearest part of the defect", "neighbours_in_r²SCAN": "2 Al at 1.88 to 1.89 Å, 1 Zr at 2.03 Å and 1 Sc at 2.10 Å", "Bader_charge_in_r²SCAN_e": -2.05, "against": "the line of N in the perfect crystal", "shift_eV": {"r²SCAN": 0.38, "HSE06": 0.41, "PBEsol": 0.4}, "agreement_between_methods": "The three methods agree on the sign. They span 0.03 eV, or 8% of their mean size.", "parts_in_r²SCAN_eV": {"initial_state": 0.75, "screening": -0.37}, "alignment_and_images_included_in_r²SCAN_eV": 0.5, "reference_sites_in_r²SCAN": [{"neighbours": "4 Al at 1.89 to 1.90 Å", "Bader_charge_e": -2.4}]}], "structure_in_r²SCAN": {"shape": "One Sc lies on a 4-fold site of Al, with 5 N at 2.02 to 2.80 Å. One Zr lies on a 4-fold site of Al, with 4 N at 2.03 to 2.06 Å. Those two atoms are 3.20 Å apart.", "largest_force_eV_per_Å": 0.03, "triplet_above_the_closed_shell_at_this_structure_and_k_point_eV": 4.66, "nearest_and_most_shifted_atoms": {"columns": "atom, x, y and z (Å from the defect's middle), Bader charge (e), and initial-state shift (eV; Al 2p, N 1s, Sc 2p and Zr 3d) from its own site in the perfect crystal, or for one of the defect's own atoms from its reference", "rows": ["Sc1 0.814 0.473 -1.296 +1.84 +0.53", "Zr2 -0.814 -0.473 1.297 +2.25 -0.06", "N3 2.485 -0.557 -1.778 -2.24 +0.10", "N4 0.766 2.440 -1.777 -2.24 +0.11", "N5 0.886 0.513 0.802 -2.05 +0.75", "N6 -2.495 0.527 0.718 -2.19 +0.74", "N7 -0.794 -2.432 0.716 -2.19 +0.74", "N8 -0.934 -0.542 -1.677 -2.25 +0.62", "N9 -0.797 -0.460 3.360 -2.20 +0.86", "N10 0.761 0.441 -4.099 -2.39 +0.84", "Al11 0.763 2.304 -3.648 +2.40 +0.34", "Al12 2.372 -0.493 -3.649 +2.40 +0.33", "Al13 -0.836 -0.484 -3.608 +2.40 +0.61", "Al14 -2.436 0.465 -1.186 +2.40 +0.45", "Al15 -0.819 -2.349 -1.187 +2.40 +0.46", "Al16 3.924 0.429 -1.129 +2.40 +0.24", "Al17 0.760 0.440 -6.056 +2.40 +0.57"]}, "references": {"Sc_Al(0)": "One Sc lies on a 4-fold site of Al, with 4 N at 2.04 to 2.08 Å.", "Zr_Al(+1)": "One Zr lies on a 4-fold site of Al, with 5 N at 2.04 to 2.91 Å."}, "primitive_cell_Å": ["3.1071 0.0000 0.0000", "-1.5536 2.6908 0.0000", "0.0000 0.0000 4.9789"], "supercell_matrix": [[-4, 0, 0], [1, -2, 2], [2, 5, 0]], "nearest_image_Å": 12.4}, "run_times": ["r²SCAN relaxation in VASP, with core levels and a triplet's single point, 3 runs (160 atoms): 414 to 513 s each on 16 vCPUs (AMD EPYC, Intel Xeon).", "r²SCAN relaxation of the perfect cell in VASP, with core levels (160 atoms): 205 s on 16 vCPUs (AMD EPYC).", "r²SCAN single point in VASP, and its Bader charges in critic2, 4 runs (160 atoms): 191 to 268 s each on 16 vCPUs (AMD EPYC, Intel Xeon).", "r²SCAN single points without a core hole and with each, in VASP, from a semilocal warm-up, 4 runs (160 atoms): 313 to 1,140 s each on 16 vCPUs (AMD EPYC, Intel Xeon).", "HSE06 single point without a core hole, in VASP, from a semilocal warm-up, 4 runs (160 atoms): 487 to 629 s each on 16 vCPUs (AMD EPYC, Intel Xeon).", "HSE06 single point with a core hole, in VASP, from a semilocal warm-up, 6 runs (160 atoms): 400 to 1,058 s each on 16 vCPUs (AMD EPYC, Intel Xeon).", "PBEsol single points without a core hole and with each, in VASP, from a semilocal warm-up, 4 runs (160 atoms): 100 to 1,017 s each on 16 vCPUs (AMD EPYC, Intel Xeon).", "PBEsol single point without a core hole, in VASP, from a semilocal warm-up (160 atoms): 59 s on 16 vCPUs (Intel Xeon)."]}